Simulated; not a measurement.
{"formula": "BaSm2CuO5", "space_group": "Pnma", "property": "the electronic and static permittivities, Born charges and optical vibrations at Γ", "method": {"name": "the dielectric response, starting from the crystal as relaxed in B3LYP", "program": "Our DFT code and perhaps", "as_run": ["Our DFT code calculated the response to a field and the vibrations at Γ by perturbation theory in B3LYP, for the relaxed crystal, in its magnetic order. The force constants come from a coarser k-mesh than usual, on which soft polar vibrations come out too soft."], "in_general": "Perturbation theory gives the electronic permittivity and, except in most magnets, the Born charges. Where it can't take the ground state's functional, another stands in. Harmonic vibrations give the ions' part. Against measurements, r²SCAN's electronic permittivity was typically 5% off (HSE06's 2%), at worst 31% high or 66% low, and the top frequency 3%. Across 120 crystals, r²SCAN's static permittivity was typically 4% off below 20, and 21% above. Our DFT code gives the electrons' response and force constants. A repeat uses VASP. Our own scripts take slopes where runs give only forces or Berry phases, impose symmetry and sum rules, find the modes, and apply Gonze and Lee's formulas.", "caveats": ["Our PAW files hold the 4f electrons of Sm in the core, as those of a trivalent ion, so its 4f moments and levels are left out unless a method treats that shell by name."]}, "notes": ["Our DFT code calculated the response to a field and the vibrations at Γ by perturbation theory in B3LYP, for the relaxed crystal, in its magnetic order. The force constants come from a coarser k-mesh than usual, on which soft polar vibrations come out too soft."], "caution": "Some of these results are doubtful; see the notes after them.", "values": {"electronic_permittivity": null, "static_permittivity": null, "refractive_index": null, "birefringence": null, "lowest_optical_vibration_at_Γ_in_cm⁻¹": null, "highest_vibration_at_Γ_without_the_longitudinal_shift_in_cm⁻¹": null, "highest_vibration_at_Γ_with_the_longitudinal_shift_in_cm⁻¹": null}, "structure": {"cell": {"a": 12.483, "b": 5.807, "c": 7.437}, "sites": [["Ba", "4c", 0.0933, 0.25, 0.0675], ["Sm", "4c", 0.2134, 0.25, 0.6101], ["Sm", "4c", 0.4267, 0.25, 0.8932], ["Cu", "4c", 0.3389, 0.25, 0.2788], ["O", "4c", 0.4041, 0.25, 0.5772], ["O", "8d", 0.0697, 0.5108, 0.6618], ["O", "8d", 0.2284, 0.0082, 0.3475]], "relaxed_in": "B3LYP", "starting_structure": "a measured one from the Crystallography Open Database"}, "notes_on_the_results": {"notes": ["This tool's values are printed only as calculated, and are too unsure to count as results. The response to a field didn't converge with the k-points of our usual mesh, and a run on a finer one gave no result. It has a soft vibration that may be polar, which may need a finer k-mesh than is used for a cell of this size.", "Electronic permittivity ε∞, with the ions held: 4.36 along a, 4.32 along b and 4.07 along c, with a mean of 4.25. Well below the gap and above the vibrations, the mean gives a refractive index of 2.062, and the birefringence is 0.070.", "Born charges in e, as means over directions, with their range over an element's sites: Ba +2.75, Sm +3.75 to +4.07, Cu +1.79, O −2.63 to −2.42.", "Static permittivity, with the ions free and the cell held: 19.1 along a, 23.5 along b and 23.7 along c, with a mean of 22.1. Of the 17.9 that the ions add to the mean, 2.66 comes from the vibration at 72 cm⁻¹ (kinetic energy 76% Ba and 12% Sm), 1.77 from that at 252 cm⁻¹ (42% O, 38% Sm and 18% Cu) and 1.65 from that at 190 cm⁻¹ (58% O, 25% Sm and 16% Cu). The lowest vibration that adds 0.1 or more is at 59 cm⁻¹ (86% Ba and 13% Sm), and adds 0.19. The polar vibrations' mean frequency, weighted by what each adds and taken over inverse squares, is 111 cm⁻¹.", "Optical vibrations at Γ, without the longitudinal shift, run from 50 to 584 cm⁻¹, and number 105. The lowest one's kinetic energy is 81% Ba and 14% Sm, and the highest one's 100% O. With the field that a long polar wave brings, the highest frequency in any direction is 590 cm⁻¹."], "on_the_method": {"caveats": ["This tool's values are printed only as calculated, and are too unsure to count as results. The response to a field didn't converge with the k-points of our usual mesh, and a run on a finer one gave no result. It has a soft vibration that may be polar, which may need a finer k-mesh than is used for a cell of this size."]}}, "run_times": {"this_calculation": ["Our DFT code, B3LYP DFPT Γ-point phonons with their ground state (36 atoms, 8 k-points, spin-polarised): 2.6 h on 32 vCPUs (AMD EPYC).", "Our DFT code, B3LYP single point (36 atoms, 8 k-points, spin-polarised): 7.9 min on 16 vCPUs (Intel Xeon).", "Our DFT code, B3LYP DFPT permittivity and Born charges with their ground state (36 atoms, 8 k-points, spin-polarised): 27 min on 32 vCPUs (Intel Xeon).", "Our DFT code, B3LYP DFPT permittivity and Born charges with their ground state, unfinished (36 atoms, 32 k-points, spin-polarised): 10 h on 32 vCPUs (AMD EPYC).", "Together these used 419 vCPU-hours."]}}